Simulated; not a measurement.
{"material": "ZrO2 with Al on 6.25% of the cation sites and Ta on 6.25% of the cation sites, as a (001) film at +2% biaxial strain", "wanted": "its permittivity, stiffness and piezoelectric constants", "series": ["Fluorite oxides with 2 Al on cation sites and 2 Ta on cation sites, in a cell of 32 formula units, as a (001) film at +2% strain: the host changes", "ZrO2 with 2 X on cation sites and 2 Ta on cation sites, in a cell of 32 formula units, as a (001) film at +2% strain: the element X changes", "ZrO2 with 2 Al on cation sites and 2 Ta on cation sites, in a cell of 32 formula units, as a (001) film: the strain changes"], "method": "Plane-wave PAW DFT in our DFT code, at 0 K, in a neutral periodic cell of 32 formula units, Zr28Al2Ta2O64, with a smooth cutoff centred at 570 eV (510 in HSE06). Structures were searched with the learned potential PET-MAD, and relaxed on the forces of r²SCAN+rVV10. The cations are in one fixed quasi-random arrangement. The search for the tetragonal phase leans against forms in which Hf and Zr lose their eighth bond, so such a form can lie lower. The film is a bulk cell with no surfaces, whose plane is held at this strain from the same composition's stress-free polar phase (positive is tensile). It can stretch and shear out of that plane. The other phases are clamped to that plane, each in the lowest of the orientations that fit it best. One that wasn't found may last in an orientation that fits less well. Values in r²SCAN, PBEsol and LDA are each relaxed again in that functional, on its own lattice. Gaps are between the last filled and the first empty level on four k-points that include Γ, after a search for lower electronic states, and HSE06's are on the r²SCAN+rVV10 structures. Optical permittivities and Born charges are by perturbation theory, on k-points that our DFT code refines. The ions' harmonic response, the stiffness and the Berry phases are by finite differences on the k-point (¼, ¼, ¼).", "definitions": "Permittivities are relative and at fixed strain, stiffnesses are at fixed field, and piezoelectric constants are the proper ones. All are those of one domain, with no part from moving walls, hopping defects or a change of phase. Axes 1, 2 and 3 are x, y and z, which lie along or near each cell's a, b and c. In the polar phase a is the long axis, and c points along the polarisation as counted from the fluorite structure. The tetragonal phase has a cell like the fluorite's, and its fourfold axis is that of its largest shift, which is usually a. d33f is along the normal of the film, with the plane across it clamped. A mean is a third of the trace. Stiffnesses are the slopes of the stress in the strained state, and C13 is that of σ3. The effective polar frequency is that at which one vibration with all the Born charges' strength would give the ions' part of the permittivity. The shifts are means along axis 3, for a field or a strain along it, and linearity is tested only there. Coordinations are Hoppe's effective ones.", "known_errors": ["Mean errors of r²SCAN+rVV10 against measurements at room temperature, with marks that were set beforehand: monoclinic and polar fluorites' static permittivity, 17% on 4 values (mark 25%); bulk yttria-stabilised zirconia's static permittivity, 21% on 4 values (mark 20%) and 44% on 1 change with doping, which misses; doped tetragonal and cubic films' static permittivity, 41% on 6 values (mark 25%), which misses; yttria-stabilised zirconia's optical permittivity, 9% on 1 value (mark 10%).", "For HfO2 and its alloys alone, the sizes were off by these amounts: static permittivity −31 to +145% (8 values).", "For ZrO2 and its alloys alone, the sizes were off by these amounts: static permittivity −11 to +27% (6 values); optical permittivity +9% (1 value).", "Laboratories differ by up to about half on these permittivities. Stiffnesses, piezoelectric constants, strained films and uncompensated vacancies weren't checked against measurements.", "Against denser k-meshes, in one or two doped cells, the semilocal permittivities, stiffnesses and e33 moved by 0.2% at most, and the shears' e by under 2%, but the one k-point splits tetragonal HfO2's two equal principal values by up to 6%.", "In 16 polar cells VASP, along our DFT code's patterns of shifts, differed on average by 2.9% in the ions' part of ε33, 3.7% in e33 and 0.6% in C33.", "In 3 doped hafnias, the standard deviation between two or three quasi-random arrangements was 0 to 2% in the monoclinic phase's mean static permittivity, 1 to 5% in the polar one's, 18 to 39% in the tetragonal one's and 7 to 43% in e33.", "In 5 doped zirconias, the standard deviation between two or three quasi-random arrangements was 0 to 1% in the monoclinic phase's mean static permittivity, 1 to 10% in the polar one's, 2 to 7% in the tetragonal one's and 3 to 32% in e33."], "doubts": ["Some of these results are doubtful; see the notes after them."], "phases": {"polar orthorhombic (Pca2₁)": {"not_found": "It distorted past our own limits for counting it as that phase, or changed its variant. It ended 0.32 Å rms from the pure polar phase, with 8 atoms over 0.7 Å from its sites, and 39% of the way to the monoclinic phase."}, "tetragonal (P4₂/nmc)": {"orientation": "It has its fourfold axis in the film's plane.", "mean_static_permittivity": {"r²SCAN+rVV10": 29.2, "r²SCAN": 27.5, "LDA": 29.5}, "static_permittivity_normal_to_the_film": {"r²SCAN+rVV10": 33.8, "r²SCAN": 31.9, "LDA": 33.6}, "static_permittivity's_principal_values": {"r²SCAN+rVV10": [17.9, 33.5, 36.2], "r²SCAN": [17.9, 29.8, 34.9], "LDA": [18.8, 33.6, 36.0]}, "mean_optical_permittivity": {"r²SCAN+rVV10": 4.89, "r²SCAN": 4.84, "LDA": 5.34}, "gap_eV": {"r²SCAN+rVV10": 4.34, "r²SCAN": 4.37, "LDA": 3.79, "HSE06": 5.46}, "lattice_constants_A": {"r²SCAN+rVV10": [5.378, 5.12, 5.028], "r²SCAN": [5.401, 5.131, 5.048], "LDA": [5.312, 5.076, 4.975]}, "share_of_Hf_and_Zr_with_eight_bonds_of_those_that_vacancies_allow": {"r²SCAN+rVV10": 0.25, "r²SCAN": 0.25, "LDA": 0.36}, "no_value": {"PBEsol": "It distorted past our own limits for counting it as that phase. It ended 0.50 Å rms from the pure tetragonal phase, with 5 atoms over 0.7 Å from its sites, and 15% of the way to the antipolar phase."}, "what_explains_them_in_r²SCAN+rVV10": {"angles_deg": [90.6, 88.9, 90.0], "volume_per_cation_site_A3": 34.6, "density_g_per_cm3": 5.99, "by_element": {"Al": {"coordination": 4.0, "bond_A": 1.809, "bader_charge_e": 2.59, "mean_born_charge_e": 3.27, "shift_against_O_pm_per_MV_per_cm": 0.93}, "Zr": {"coordination": 6.0, "bond_A": 2.128, "bader_charge_e": 2.69, "mean_born_charge_e": 5.31, "shift_against_O_pm_per_MV_per_cm": 1.29}, "Ta": {"coordination": 5.7, "bond_A": 1.997, "bader_charge_e": 3.03, "mean_born_charge_e": 6.16, "shift_against_O_pm_per_MV_per_cm": 1.31}, "O": {"coordination": 2.9, "bond_A": 2.092, "bader_charge_e": -1.35, "mean_born_charge_e": -2.62}}, "mean_stress_in_the_plane_GPa": 5.0, "anions'_mean_tetragonal_shift_along_a_b_c_A": [0.39, 0.01, 0.03], "effective_polar_frequency_per_cm": 271, "ions'_part_of_the_permittivity_33": {"linear": 28.8, "between fields of ±1 MV/cm": 29.1}}}, "monoclinic (P2₁/c)": {"orientation": "It has its long axis (when stress-free) in the film's plane and its twofold axis in the film's plane.", "mean_static_permittivity": {"r²SCAN+rVV10": 19.9, "r²SCAN": 20.3, "PBEsol": 20.7, "LDA": 19.6}, "static_permittivity_normal_to_the_film": {"r²SCAN+rVV10": 22.5, "r²SCAN": 22.9, "PBEsol": 23.4, "LDA": 22.1}, "static_permittivity's_principal_values": {"r²SCAN+rVV10": [16.7, 20.6, 22.5], "r²SCAN": [17.0, 21.0, 22.9], "PBEsol": [17.5, 21.3, 23.4], "LDA": [16.6, 20.1, 22.1]}, "mean_optical_permittivity": {"r²SCAN+rVV10": 4.82, "r²SCAN": 4.8, "PBEsol": 5.25, "LDA": 5.24}, "gap_eV": {"r²SCAN+rVV10": 4.09, "r²SCAN": 4.13, "PBEsol": 3.56, "LDA": 3.51, "HSE06": 5.19}, "lattice_constants_A": {"r²SCAN+rVV10": [5.378, 5.12, 5.108], "r²SCAN": [5.401, 5.131, 5.119], "PBEsol": [5.362, 5.112, 5.102], "LDA": [5.312, 5.076, 5.065]}, "what_explains_them_in_r²SCAN+rVV10": {"angles_deg": [89.6, 99.0, 90.0], "volume_per_cation_site_A3": 34.73, "density_g_per_cm3": 5.968, "by_element": {"Al": {"coordination": 5.4, "bond_A": 1.944, "bader_charge_e": 2.6, "mean_born_charge_e": 3.51, "shift_against_O_pm_per_MV_per_cm": 0.69}, "Zr": {"coordination": 6.5, "bond_A": 2.132, "bader_charge_e": 2.68, "mean_born_charge_e": 5.27, "shift_against_O_pm_per_MV_per_cm": 0.68}, "Ta": {"coordination": 6.5, "bond_A": 2.039, "bader_charge_e": 3.04, "mean_born_charge_e": 6.32, "shift_against_O_pm_per_MV_per_cm": 0.63}, "O": {"coordination": 3.3, "bond_A": 2.115, "bader_charge_e": -1.35, "mean_born_charge_e": -2.61}}, "mean_stress_in_the_plane_GPa": 1.0, "effective_polar_frequency_per_cm": 346, "ions'_part_of_the_permittivity_33": {"linear": 17.5, "between fields of ±1 MV/cm": 17.6}}}}, "changes": {"from": "ZrO2 with Al on 6.25% of the cation sites and Ta on 6.25% of the cation sites, as a (001) film at 0% biaxial strain", "the tetragonal phase's static permittivity normal to the film, with its fourfold axis in the film's plane": {"r²SCAN+rVV10": -13.8, "r²SCAN": -16.0, "LDA": -12.1, "methods_agree_on_the_sign": "yes", "note": "In at least one method the other case's tetragonal cell is far from its pure phase."}}, "r²SCAN+rVV10_structure_of_the_tetragonal_phase": {"cell_A": [[10.756, 0.0, 0.0], [0.0, 10.239, 0.0], [0.186, -0.111, 10.054]], "fractional_positions": {"Al": "0.0023 0.0272 0.9977; 0.5064 0.4677 0.5060", "Zr": "0.9992 0.0116 0.4974; 0.9867 0.2541 0.2358; 0.0025 0.2569 0.7625; 0.0023 0.5273 0.9948; 0.9971 0.5089 0.4996; 0.9990 0.7820 0.2342; 0.0024 0.7797 0.7641; 0.2362 0.0222 0.2263; 0.2532 0.9948 0.7308; 0.2633 0.2482 0.9841; 0.2447 0.2551 0.4922; 0.2430 0.4953 0.7330; 0.2728 0.7522 0.9782; 0.2374 0.7548 0.4749; 0.5036 0.9894 0.0067; 0.5001 0.9592 0.5104; 0.4972 0.2308 0.2735; 0.4960 0.2318 0.7389; 0.5041 0.4892 0.0061; 0.5010 0.7152 0.2641; 0.7310 0.9869 0.2720; 0.7557 0.0131 0.7741; 0.7352 0.2462 0.0170; 0.7577 0.2494 0.5190; 0.7403 0.4837 0.2740; 0.7629 0.5103 0.7694; 0.7421 0.7506 0.0272; 0.7671 0.7488 0.5259", "Ta": "0.2170 0.5128 0.2366; 0.5006 0.7112 0.7385", "O": "0.1554 0.1760 0.1358; 0.0854 0.1409 0.3738; 0.1538 0.1207 0.6206; 0.0956 0.1295 0.8868; 0.0710 0.4188 0.1469; 0.1614 0.3980 0.3774; 0.0911 0.3755 0.6240; 0.1582 0.3807 0.8816; 0.1562 0.6524 0.1163; 0.0804 0.6371 0.3594; 0.1677 0.6108 0.5953; 0.1042 0.6320 0.8602; 0.0789 0.9247 0.1155; 0.1499 0.8865 0.3551; 0.0993 0.8728 0.6098; 0.1709 0.8673 0.8565; 0.4007 0.1395 0.1177; 0.3331 0.1249 0.3661; 0.4061 0.0950 0.6212; 0.3469 0.1066 0.8678; 0.3224 0.4060 0.1286; 0.4132 0.3559 0.4108; 0.3310 0.3359 0.6549; 0.4178 0.3535 0.8914; 0.4128 0.6460 0.0999; 0.3252 0.6198 0.3435; 0.4250 0.5848 0.6153; 0.3552 0.6152 0.8503; 0.3334 0.9007 0.0995; 0.4007 0.8518 0.3768; 0.3481 0.8421 0.6250; 0.4322 0.8472 0.8700; 0.6480 0.1104 0.1362; 0.5786 0.0846 0.3780; 0.6558 0.1158 0.6317; 0.5930 0.1322 0.8844; 0.5781 0.3613 0.1348; 0.6610 0.3288 0.3679; 0.5901 0.3646 0.6198; 0.6648 0.3960 0.8959; 0.6525 0.6111 0.1398; 0.5757 0.5720 0.3820; 0.6608 0.6270 0.6440; 0.5954 0.6363 0.8815; 0.5843 0.8613 0.1448; 0.6499 0.8427 0.3950; 0.5926 0.8556 0.6523; 0.6746 0.8996 0.9129; 0.9047 0.1320 0.1012; 0.8384 0.1156 0.3758; 0.9095 0.1398 0.6220; 0.8359 0.1707 0.8586; 0.8330 0.3714 0.1334; 0.9048 0.3694 0.3825; 0.8424 0.3912 0.6281; 0.9161 0.4080 0.8683; 0.9034 0.6399 0.1283; 0.8309 0.6066 0.3993; 0.9173 0.6411 0.6335; 0.8512 0.6564 0.8812; 0.8349 0.8724 0.1479; 0.9021 0.8668 0.3921; 0.8499 0.8854 0.6453; 0.9240 0.9221 0.8831"}}, "notes_on_the_results": {"doubts": ["In every method the tetragonal cell has distorted with the cell's own period, and only 25 to 36% of the Hf and Zr that could have eight bonds keep them. That can halve its permittivity."]}, "run_times": ["one phase's search with PET-MAD, and its r²SCAN+rVV10 relaxations in our DFT code, 6 runs (96 atoms): 226 to 696 s each on 8 vCPUs (AMD EPYC).", "one phase's r²SCAN+rVV10 relaxations in our DFT code as a clamped film, with starts and steps from PET-MAD, 3 runs (96 atoms): 176 to 431 s each on 8 vCPUs (Intel Xeon).", "r²SCAN+rVV10 relaxations and responses to fields and strains, for 2 phases, in our DFT code (96 atoms): 3,442 s on 16 vCPUs (Intel Xeon).", "the phases relaxed again in r²SCAN, in our DFT code, with steps from PET-MAD (96 atoms): 149 s on 8 vCPUs (AMD EPYC).", "r²SCAN relaxations and responses to fields and strains, for 2 phases, in our DFT code (96 atoms): 572 s on 16 vCPUs (Intel Xeon).", "the phases relaxed again in PBEsol, in our DFT code, with steps from PET-MAD (96 atoms): 253 s on 8 vCPUs (Intel Xeon).", "PBEsol relaxations and responses to fields and strains, for 1 phase, in our DFT code (96 atoms): 928 s on 16 vCPUs (Intel Xeon).", "the phases relaxed again in LDA, in our DFT code, with steps from PET-MAD (96 atoms): 113 s on 8 vCPUs (Intel Xeon).", "LDA relaxations and responses to fields and strains, for 2 phases, in our DFT code (96 atoms): 449 s on 16 vCPUs (Intel Xeon).", "HSE06 single points in our DFT code, with a search for lower electronic states (96 atoms): 510 s on 16 vCPUs (AMD EPYC)."]}